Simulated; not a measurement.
{"formula": "RbTl2PbBr5", "space_group": "Immm", "property": "spin–orbit splittings at the band edges", "method": {"name": "r²SCAN with spin–orbit coupling", "program": "dft", "known_error": "In our tests on 11 semiconductors with no atom heavier than tellurium, r²SCAN's split-off energies were typically 5% under the measured ones (in Carrier and Wei, arXiv:cond-mat/0403409), while its gaps are usually too narrow, and its spin splittings have had only one test against measurement (Sakano et al., arXiv:1205.3005)."}, "notes": ["The bands, and so the gap, were made self-consistent with spin–orbit coupling, with no atom moved.", "The crystal has an inversion, which with time reversal keeps every level twofold, so no band's spins are split.", "Coordinates of k are in the reciprocal axes of the conventional cell.", "The remaining notes are on the crystal's structure and ground state.", "Without spin–orbit coupling, the gap in r²SCAN+rVV10 of a halide of Tl or Pb is typically about 10% too narrow.", "With spin–orbit coupling a gap in r²SCAN+rVV10 is usually too narrow, so it needn't be nearer the real one than the gap without."], "structure": {"cell": {"a": 5.682, "b": 7.863, "c": 16.048}, "sites": [["Rb", "2a", 0, 0, 0], ["Tl", "4j", 0.5, 0, 0.2929], ["Pb", "2c", 0.5, 0.5, 0], ["Br", "2d", 0.5, 0, 0.5], ["Br", "8l", 0, 0.2567, 0.3631]], "relaxed_in": "r²SCAN+rVV10", "starting_structure": "a calculated one from the Alexandria database"}, "values": {"r²SCAN_gap_without_the_coupling_eV": 2.8, "r²SCAN_gap_with_the_coupling_eV": 2.07, "valence_top_at": "zone-boundary point k = (0.5, 0, 0.5)", "conduction_bottom_at": "zone-boundary point k = (0.5, 0, 0.5)", "valence_spin_splitting_meV": 0, "valence_spin_splitting_coefficient_α_eV_Å": 0, "conduction_spin_splitting_meV": 0, "conduction_spin_splitting_coefficient_α_eV_Å": 0}, "ground_state": {"method": "r²SCAN+rVV10", "program": "dft", "energy_above_hull_meV_per_atom": 103, "magnetic_order": "none"}, "notes_on_the_results": {"notes": ["Without the coupling, the conduction edge at the zone-boundary point k = (0.5, 0, 0.5) has three levels within 579 meV. With it, the second pair of levels there lies 1.15 eV higher than the first, and the third 1.31 eV higher. The closest fit to one threefold level has a split-off energy of 1.12 eV. That doesn't count as a value, since levels so far apart may be unrelated, and fit by chance.", "Without the coupling, the valence edge isn't a threefold level that lies clear of the other bands, so it gets no split-off energy."]}, "run_times": {"this_property": ["r²SCAN single point, 2 runs (9 atoms): 12 s (24 k-points) and 20 s (120 k-points) on 4 vCPUs (Intel Xeon).", "r²SCAN single point with band energies, 3 runs (9 atoms, 24 k-points): from 15 s (bands at 15 k-points) to 25 s (bands at 48 k-points) on 4 vCPUs (Intel Xeon), summing to 57 s.", "r²SCAN+SOC single point with band energies (9 atoms, 24 k-points, with a search for the band edges over many further k-points): 12 s on 16 vCPUs (Intel Xeon).", "Together these used 9.1 vCPU-minutes."]}}